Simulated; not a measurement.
{"formula": "CaPbF6", "space_group": "Fm-3m", "property": "point defect", "of": {"defect": "interstitial H"}, "method": {"name": "r²SCAN supercell at one k-point, searched from several starting structures in PBEsol, corrected for its size, and set against HSE06's band edges", "program": "VASP 6.6.1, with our DFT code for the band edges and the permittivity, and pydefect 0.10.1 for the correction", "known_error": "This sort of defect wasn't checked systematically, but donors' levels deeper than 0.1 eV were 0.4 eV from measured ones on average, and anion vacancies' 0.6 eV; formation energies were 0.5 eV off for Schottky and Frenkel pairs, nearly all in halides, and a like calculation of neutral oxygen vacancies was 0.8 eV off."}, "notes": ["Charges from +1 to −1 were calculated, in a supercell of 48 atoms whose images lie 10.6 Å apart. There, at one mean-value k-point, away from Γ, VASP relaxed eight defect structures with PBEsol, and then, with r²SCAN, the best at each charge that the defect held. A relaxation stops, often at its first step in the second functional, once it is predicted to gain under 4 meV more in the first or 8 meV in the second, and that gain is counted. One that runs out of steps may have up to 50 meV left. The size correction (after Kumagai and Oba) uses a static permittivity of 5.1.", "Only its likeliest places were calculated, so a lower one may have been missed. Only the nearest neighbours are listed, so longer bonds may be left out.", "The remaining notes are on the crystal's structure and ground state.", "The gap of a halide in r²SCAN is typically 25 to 35% too narrow, by our tests."], "caution": "Some of these results are doubtful; see the notes after them.", "structure": {"cell": {"a": 8.622}, "sites": [["Ca", "4a", 0, 0, 0], ["Pb", "4b", 0.5, 0.5, 0.5], ["F", "24e", 0.2603, 0, 0]], "relaxed_in": "r²SCAN", "starting_structure": "a calculated one from the Materials Project"}, "values": {"stable_charges": null, "transition_levels": null, "formation_energy_with_fermi_level_at_valence_band_top_eV": null, "formation_energy_with_fermi_level_in_mid_gap_eV": null}, "ground_state": {"method": "r²SCAN", "program": "our DFT code", "energy_above_hull_meV_per_atom": 8, "magnetic_order": "none"}, "notes_on_the_results": {"notes": ["The band edges are HSE06's, by our DFT code, 6.0 eV apart. Aligned by the mean electrostatic potential, HSE06's valence-band top lies 1.12 eV below r²SCAN's, and its conduction-band bottom 0.37 eV above r²SCAN's, whose gap is 4.49 eV with the supercell's settings. These values leave out spin–orbit coupling, which widens the ground state's gap by 0.02 eV. Unless it is said below, a deep level stays put while those edges move, so its depth changes by that edge's shift.", "The defect's levels aren't settled, since at a charge of −1 the whole cell rearranged. Started from the same rearrangement, the perfect supercell gains nothing that matters in PBEsol, so the rearrangement is the defect's own, and reaches too far for this cell.", "The study goes on without counting those runs of the defect, so none of the numbers below is settled. As the Fermi level rises through the gap, the defect's charge goes from +1 to 0. (+1/0) lies 4.39 eV above the valence-band top and 1.60 eV below the conduction-band bottom. A missing state could only deepen the donor level.", "At a charge of +1, it has 2 F at 1.14 to 1.18 Å. At a charge of 0, with one unpaired electron and 38% of the atoms' spin on one Pb, it has 1 F at 1.00 Å, and one F atom has moved 0.7 Å towards it.", "Formation energy, not settled: 0.93 eV with the Fermi level in mid-gap (−2.06 eV at the valence-band top and 2.33 eV at the conduction-band bottom), with a chemical potential, counted from the element at 0 K, of −2.26 eV for H, in equilibrium with solid PbF₄ from OQMD, solid Ca₅Pb₃F₂₂ (structure by analogy), solid PbF₃ from our own calculations and solid Ca(HF₂)₂ from the Materials Project. By these energies the crystal can't form from F₂ at 1000 K and 1 bar (−1.09 eV for F), so, of the growths that its competing phases allow, the one that needs the least of that gas is taken, whether or not it is the best. Steam and other gaseous compounds are counted only as solids at 0 K, so in a crystal that hydrogen reduces easily the true energy is higher. Where the energy is below zero, the defect would form until it had moved the Fermi level. These energies put the crystal 8 meV per atom above its competing phases of other formulas, which is within the functional's error, so it is taken as level with them, which narrows the chemical potentials' range or fixes them. From H₂ gas at 1000 K and 1 bar, whatever else that would form, H⁺ costs −3.61 eV with the Fermi level at the valence-band top.", "At a charge of 0 the defect can capture a hole from the valence-band top, which frees 4.39 eV. Its luminescence isn't settled, since its levels aren't, so these numbers are only for information. The atoms then move, by 6.3 amu^½ Å in mass-weighted distance, and give 1.63 eV to phonons, so the emission peaks at 2.76 eV. Of that relaxation, 0.47 eV is the correction for the cell's size, mostly for the ions' polarisation beyond it. The motion and its forces are only those within the cell. By the forces that set off that motion, the phonons' mean energy is 61 meV, and so the Huang–Rhys factor is 27. That makes the band 0.75 eV wide at half its height in the cold, and 0.82 eV at 300 K. The two states' parabolas cross 1.2 eV up, which is the classical barrier to capture without light. Any error in HSE06's gap passes into these energies.", "At a charge of −1 at least one starting structure didn't settle, or rearranged the whole cell, and is left out.", "These further numbers aren't settled. Another state at a charge of −1 isn't counted, since the whole cell rearranged. If it is counted, then by r²SCAN's own states, at +1, 0 and −1, (0/−1) lies 1.11 eV below the conduction-band bottom.", "Another form of this crystal is 4 meV per atom lower, so this one may be unstable to a distortion that this supercell can't hold."]}, "run_times": {"this_property": ["Our DFT code, HSE06 single point with band energies (8 atoms, 3×3×3 k-mesh, bands at 2 k-points): 14 s on 16 vCPUs (AMD EPYC).", "Our DFT code, r²SCAN single point with band energies (8 atoms, 5×5×5 k-mesh, bands at 4 k-points): 5 s on 4 vCPUs (AMD EPYC).", "Our DFT code, r²SCAN DFPT Γ-point phonons, permittivity and Born charges with their ground state (8 atoms, 4×4×4 k-mesh, further k-points of its own for the field's response): 27 s on 4 vCPUs (AMD EPYC).", "pydefect, finite-size charge corrections, 11 runs: 2 to 3 s each on 4 vCPUs (AMD EPYC), summing to 27 s.", "Its runs, timed or not, include those on the perfect crystal, and any on an element, but not those behind its hull of competing phases."]}}